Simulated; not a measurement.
{"formula": "Ni2Pd8Al", "space_group": "C2/m", "property": "plasma frequency and Fermi velocity", "method": {"name": "r²SCAN", "program": "The DFT code and BoltzTraP2 26.3.1", "known_error": "In our tests on 28 metals, its plasma frequencies missed the measured ones by 13% in the median and were mostly too high, most of all in the magnets Fe and FeSn, at 1.7 and 2.6 times the measured."}, "notes": ["The sums over the Fermi surface are at 300 K, without spin–orbit coupling. The plasma frequency is Drude's, unscreened. All electrons are taken to have one mean free path λ, which isn't calculated. Correlations that make electrons heavier are left out.", "These are the figures of the magnetic order that is given, and can change much with that order.", "The remaining notes are on the crystal's structure and ground state.", "r²SCAN can give a metal moments that are too large, or that the real one lacks, and can choose the wrong order."], "caution": "Some of these results are doubtful; see the notes after them.", "structure": {"cell": {"a": 13.709, "b": 3.923, "c": 6.016, "beta": 105.65}, "sites": [["Ni", "4i", 0.2745, 0, 0.3604], ["Pd", "4i", 0.0967, 0, 0.4586], ["Pd", "4i", 0.1796, 0, 0.9218], ["Pd", "4i", 0.3548, 0, 0.7988], ["Pd", "4i", 0.4567, 0, 0.263], ["Al", "2a", 0, 0, 0]], "relaxed_in": "r²SCAN", "starting_structure": "a calculated one from the Alexandria database"}, "values": {"plasma_frequency_eV": 3.98, "rms_fermi_velocity_1e5_m_per_s": 3.32, "resistivity_times_mean_free_path_1e-16_ohm_m2": 13.9, "lowest_plasma_frequency_eV": 3.75, "highest_plasma_frequency_eV": 4.28, "resistivity_times_mean_free_path_along_best_axis_1e-16_ohm_m2": 13.6, "resistivity_times_mean_free_path_along_worst_axis_1e-16_ohm_m2": 14.3, "spin_polarisation_of_current_percent": 40}, "ground_state": {"method": "r²SCAN", "program": "dft", "energy_above_hull_meV_per_atom": 39, "magnetic_order": "ferromagnetic"}, "notes_on_the_results": {"notes": ["The plasma frequency is 4.28 eV at 25° from the normal to the ab plane, 3.87 at 4° from [10−1] and 3.75 along b, with a root mean square of 3.98.", "The resistivity times λ is 13.6 × 10⁻¹⁶ Ω m² at 19° from the normal to the ab plane, 13.7 along b and 14.3 at 19° from a, with a harmonic mean of 13.9.", "The mean plasma frequency is 3.33 eV for the majority spin and 2.18 eV for the minority spin, which add in squares. In these sums the two spins have 0.13 and 0.65 states per eV and atom, with root-mean-square velocities of 6.92 and 1.99 × 10⁵ m/s. With one relaxation time, the current's spin polarisation is 40%, in favour of the majority spin.", "A check of the slopes at some points suggests that the interpolation makes the plasma frequency about 6% too low."]}, "run_times": {"this_property": ["r²SCAN single point with band energies, 37 runs (11 atoms, 640 k-points, spin-polarised): from 33 s (bands at 384 k-points) to 87 s (bands at 320 k-points) on 16 vCPUs, summing to 34 min.", "BoltzTraP2, band interpolation and Boltzmann transport, 4 runs (11 atoms): from 13 s (16 bands, 128 irreducible k-points) to 53 s (17 bands, 2,799 irreducible k-points) on 4 vCPUs (Intel Xeon), summing to 1.7 min.", "BoltzTraP2, band interpolation and Boltzmann transport (11 atoms, 17 bands, 7,676 irreducible k-points): 3.0 min on 32 vCPUs (AMD EPYC).", "Together these used 11 vCPU-hours."]}}